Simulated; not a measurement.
{"material": "amorphous Si₄₅La₂₈Al₂₇ oxide", "family": "silicate glasses and oxynitrides", "design": {"base": "Si", "second": "La", "second_percent": 28, "third": "Al", "third_percent": 27, "fourth": null, "fourth_percent": 0, "nitrogen": 0}, "nominal_atomic_percent": {"Al": 9.91, "La": 10.28, "O": 63.3, "Si": 16.51}, "method": "One cell of this glass, which learned potentials quenched from the melt and DFT then relaxed. One cell's values scatter about the glass's. Springs kept the hot anions from pairing. So fast a quench leaves more disorder than a real glass has, and the composition may really crystallise or unmix. VASP then calculated the cells in r²SCAN+rVV10 at one k-point, without spin. A cell counts as relaxed if no force is over 0.15 eV/Å. A learned potential proposes how the ions follow a strain or a field, and directions in which it slides are pinned. That can leave one cell's modulus a fifth too high. The moduli are Voigt's averages, an upper bound. Neighbours are counted within 1.32 times the cation's usual distance to its three nearest anions, and their means are over the cations. The mean bond length averages each kind of bond's median. The formation energy is from the elements' crystals and molecules, whose runs had their own cutoff and k-meshes, with no correction. The electrons' responses are plain r²SCAN's. The spectrum is of independent electrons on a finer mesh, with the empty bands raised by HSE06's shift. Tauc's line is fitted where α is 30,000 to 200,000 per cm, and no gap is given where it ends well below the cells' lowest transitions. The index is at 633 nm, from ε∞ in a finite field, with that spectrum's dispersion.", "check_against_measurements": {"summary": "Against measurements on dense films and bulk glasses of oxides and oxynitrides, this method's mean error, and its root-mean-square error in a change, were: density 1% low and 5% (45 cases); Young's modulus 18% low and 21% (29 cases); index 1% high and 3% (34 cases); dielectric constant κ 3% low and 37% (76 cases); Tauc gap 13% low and 23% (31 cases, and 1 with no value). Over amorphous materials of all sorts, they were 1% high and 2% for 50 bond lengths, and 1% high and 13% for 53 coordination numbers. No formation energy or thermal conductivity was compared.", "properties": {"density": {"bar": "met", "least_change_taken_as_resolved": "12%"}, "Young's modulus": {"bar": "missed, with an error in a change of 21% (23% among films), against a bar of 11% and 64% for predicting no change", "least_change_taken_as_resolved": "26%"}, "refractive index": {"bar": "missed, with an error in a change of 4.1% among films, against a bar of 3.5% and 19% for predicting no change", "least_change_taken_as_resolved": "7%"}, "dielectric constant κ": {"bar": "missed, with an error in a change of 37% (45% among films), against a bar of 15% and 90% for predicting no change", "least_change_taken_as_resolved": "45%"}, "Tauc gap": {"bar": "missed, with an error in a change of 23%, against a bar of 9% and 39% for predicting no change", "least_change_taken_as_resolved": "26%"}, "mean bond length": {"bar": "missed, with an error in a change of 2.7% among films, against a bar of 2% and 22% for predicting no change", "least_change_taken_as_resolved": "4%"}, "mean coordination number": {"bar": "missed, with an error in a change of 13% (15% among films), against a bar of 10% and 69% for predicting no change", "least_change_taken_as_resolved": "17%"}}}, "atoms_in_the_cell": {"Al": 10, "La": 10, "O": 62, "Si": 16}, "density_g_per_cm3": 3.835, "youngs_modulus_gpa": 86.613, "mean_coordination": 5.056, "mean_bond_length_angstrom": 2.04, "formation_energy_ev_per_atom": -3.277, "static_dielectric_constant": 10.874, "refractive_index": 1.707, "tauc_gap_ev": 6.6, "bulk_modulus_gpa": 68.398, "shear_modulus_gpa": 33.598, "electronic_dielectric_constant": 2.871, "hse06_gap_between_levels_at_gamma_ev": 5.915, "failures": [], "structure_from_the_learned_potential": {"cubic_cell_side_angstrom": 11.058, "positions_angstrom": {"Al": [[1.929, 3.325, 0.583], [9.93, 6.175, 9.964], [4.876, 4.229, 2.527], [3.235, 1.317, 7.615], [6.388, 6.062, 4.444], [4.188, 4.948, 10.65], [8.131, 0.91, 10.775], [2.116, 10.342, 9.704], [3.603, 7.929, 9.193], [9.47, 3.311, 5.635]], "La": [[10.167, 9.19, 10.744], [9.545, 10.781, 4.63], [0.671, 5.447, 3.626], [4.221, 7.691, 1.432], [10.937, 8.444, 7.107], [5.832, 2.086, 4.949], [2.151, 10.914, 2.323], [7.215, 7.3, 8.553], [0.625, 4.627, 7.469], [5.257, 10.429, 10.095]], "O": [[8.708, 7.385, 10.274], [1.863, 1.051, 6.579], [3.21, 4.272, 3.281], [0.309, 6.963, 10.768], [0.755, 9.525, 8.979], [5.274, 7.809, 9.769], [10.233, 7.447, 3.052], [7.518, 0.401, 9.124], [10.373, 3.538, 2.208], [7.883, 0.297, 6.344], [8.249, 10.446, 0.772], [10.563, 2.491, 6.762], [7.788, 3.493, 5.999], [3.954, 9.273, 7.885], [0.26, 2.636, 0.027], [6.555, 0.223, 2.663], [9.467, 2.221, 4.264], [5.393, 2.529, 2.373], [6.375, 9.728, 7.725], [1.251, 6.422, 5.908], [1.429, 4.953, 1.132], [9.685, 4.754, 10.92], [2.18, 2.255, 1.98], [10.993, 0.832, 2.817], [0.52, 9.282, 1.581], [1.301, 0.262, 10.976], [8.157, 9.163, 3.051], [3.36, 7.831, 5.553], [3.458, 3.43, 10.925], [4.249, 0.291, 1.218], [0.575, 9.448, 4.171], [1.258, 4.762, 9.647], [2.467, 7.178, 8.04], [3.522, 5.316, 6.585], [7.879, 6.553, 3.717], [3.293, 0.458, 9.135], [8.684, 2.386, 0.518], [3.691, 9.256, 3.235], [5.87, 4.473, 3.949], [9.844, 0.517, 10.251], [8.833, 9.331, 8.133], [0.642, 1.507, 8.737], [3.533, 1.766, 4.258], [4.709, 5.056, 8.983], [3.131, 9.126, 10.491], [6.379, 1.179, 0.199], [1.755, 7.328, 2.837], [4.963, 5.354, 1.167], [1.029, 2.956, 4.077], [10.652, 10.883, 6.664], [10.301, 6.34, 8.237], [5.232, 7.284, 3.838], [4.709, 0.612, 6.817], [3.025, 6.431, 10.651], [6.072, 9.073, 1.212], [5.57, 3.696, 6.924], [6.633, 6.005, 6.194], [10.325, 4.769, 5.373], [7.634, 4.99, 8.318], [5.213, 9.546, 5.388], [3.211, 3.064, 7.776], [9.187, 8.426, 5.277]], "Si": [[4.354, 8.501, 4.478], [0.207, 1.201, 10.247], [0.372, 1.144, 7.143], [1.469, 5.849, 10.811], [2.597, 2.787, 3.476], [9.874, 3.401, 0.625], [10.746, 2.327, 3.263], [5.568, 1.13, 1.596], [8.808, 7.814, 3.838], [0.557, 8.411, 2.937], [4.225, 4.288, 7.663], [7.84, 10.587, 7.77], [4.97, 10.045, 6.915], [7.226, 9.925, 1.918], [2.722, 6.734, 6.508], [7.006, 4.581, 6.932]]}}, "structure_relaxed_by_dft": {"cubic_cell_side_angstrom": 11.031, "positions_angstrom": {"Al": [[1.939, 3.304, 0.571], [9.911, 6.179, 9.953], [4.866, 4.22, 2.546], [3.214, 1.334, 7.589], [6.363, 6.031, 4.462], [4.199, 4.927, 10.625], [8.115, 0.924, 10.741], [2.109, 10.314, 9.677], [3.586, 7.895, 9.189], [9.442, 3.3, 5.601]], "La": [[10.146, 9.186, 10.714], [9.508, 10.73, 4.603], [0.699, 5.414, 3.599], [4.247, 7.677, 1.411], [10.915, 8.423, 7.063], [5.842, 2.052, 4.95], [2.15, 10.88, 2.297], [7.192, 7.273, 8.553], [0.605, 4.623, 7.452], [5.237, 10.44, 10.051]], "O": [[8.691, 7.391, 10.262], [1.853, 1.052, 6.542], [3.196, 4.253, 3.293], [0.319, 6.96, 10.75], [0.753, 9.51, 8.939], [5.266, 7.801, 9.758], [10.204, 7.406, 3.048], [7.483, 0.417, 9.096], [10.358, 3.528, 2.214], [7.838, 0.306, 6.309], [8.261, 10.447, 0.782], [10.52, 2.502, 6.749], [7.77, 3.478, 5.989], [3.932, 9.247, 7.875], [0.26, 2.638, 0.025], [6.548, 0.224, 2.669], [9.434, 2.188, 4.252], [5.385, 2.528, 2.374], [6.352, 9.703, 7.71], [1.253, 6.383, 5.888], [1.454, 4.935, 1.125], [9.671, 4.766, 10.914], [2.175, 2.249, 1.978], [10.953, 0.809, 2.788], [0.498, 9.259, 1.594], [1.286, 0.259, 10.942], [8.135, 9.116, 3.035], [3.319, 7.852, 5.535], [3.468, 3.405, 10.88], [4.235, 0.296, 1.213], [0.554, 9.391, 4.202], [1.252, 4.754, 9.618], [2.462, 7.149, 8.02], [3.571, 5.332, 6.533], [7.846, 6.501, 3.704], [3.269, 0.469, 9.105], [8.658, 2.394, 0.518], [3.694, 9.238, 3.205], [5.838, 4.444, 3.984], [9.81, 0.538, 10.186], [8.811, 9.319, 8.106], [0.653, 1.528, 8.703], [3.542, 1.738, 4.253], [4.694, 5.067, 8.952], [3.116, 9.108, 10.482], [6.372, 1.177, 0.205], [1.758, 7.303, 2.823], [4.946, 5.335, 1.177], [1.028, 2.911, 4.088], [10.601, 10.876, 6.639], [10.282, 6.358, 8.225], [5.213, 7.254, 3.849], [4.693, 0.617, 6.809], [3.033, 6.42, 10.61], [6.071, 9.072, 1.186], [5.567, 3.66, 6.937], [6.616, 5.982, 6.213], [10.299, 4.753, 5.32], [7.636, 4.951, 8.332], [5.205, 9.53, 5.372], [3.173, 3.083, 7.735], [9.136, 8.385, 5.271]], "Si": [[4.339, 8.487, 4.461], [0.204, 1.211, 10.209], [0.362, 1.157, 7.114], [1.476, 5.842, 10.783], [2.595, 2.761, 3.482], [9.853, 3.404, 0.633], [10.72, 2.303, 3.256], [5.555, 1.131, 1.6], [8.776, 7.764, 3.83], [0.551, 8.376, 2.945], [4.216, 4.29, 7.632], [7.81, 10.569, 7.745], [4.948, 10.019, 6.901], [7.224, 9.909, 1.91], [2.722, 6.723, 6.483], [6.998, 4.55, 6.944]]}}, "run_times": ["melt and quench on the learned potential PET-MAD-S 1.6 (with VASP's single points, to correct its pressure), 6 runs (98 to 101 atoms): 6,202 to 7,200 s each on 4 vCPUs (AMD EPYC).", "r²SCAN+rVV10 relaxation in VASP, 6 runs (98 to 101 atoms): 525 to 1,552 s each on 16 vCPUs (AMD EPYC, Intel Xeon).", "r²SCAN response to a field in VASP, 4 runs (98 to 101 atoms): 1,624 to 2,816 s each on 16 vCPUs (AMD EPYC).", "r²SCAN+rVV10 force constants in VASP, 4 runs (98 to 101 atoms): 657 to 1,171 s each on 16 vCPUs (AMD EPYC, Intel Xeon).", "r²SCAN+rVV10 elastic constants in VASP, 6 runs (98 to 101 atoms): 1,009 to 3,169 s each on 16 vCPUs (AMD EPYC).", "HSE06 levels in VASP, 4 runs (98 to 101 atoms): 233 to 330 s each on 16 vCPUs (AMD EPYC).", "r²SCAN optical spectrum in VASP, 4 runs (98 to 101 atoms): 584 to 1,912 s each on 16 vCPUs (AMD EPYC)."]}